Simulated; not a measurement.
{"formula": "Sr2ScWO6", "space_group": "R-3", "property": "a calculation that gave no result", "of": {"calculation": "the vibrations' shifts with pressure"}, "method": {"name": "the vibrations' shifts with pressure, for the crystal as relaxed in r²SCAN+U (U = 3 eV on W)", "program": "dft"}, "notes": ["The remaining notes are on the crystal's structure and ground state.", "The gap in r²SCAN+U may be too narrow, but a U on Mo or W can also open a gap in a crystal that is really a metal.", "The magnetic orders were compared without spin–orbit coupling, which is strong on W, and can change which is lowest.", "r²SCAN+U can choose the wrong magnetic order, or give one to a crystal that really has none.", "A U can give moments to a compound with one d electron that really has none, as it does the metal SrVO₃, and VO₂, whose ions really pair.", "With a U, an order of the d orbitals can distort a crystal far more than it really does."], "caution": "Some of these results are doubtful; see the notes after them.", "structure": {"cell": {"a": 5.735, "c": 13.625}, "sites": [["Sr", "6c", 0, 0, 0.251], ["Sc", "3a", 0, 0, 0], ["W", "3b", 0, 0, 0.5], ["O", "18f", 0.0079, 0.4502, 0.2467]], "relaxed_in": "r²SCAN+U (U = 3 eV on W)", "starting_structure": "a calculated one, made by putting other elements into a structure from the Materials Project or the Crystallography Open Database and relaxing it with the learned potential PET-OMat"}, "ground_state": {"method": "r²SCAN+U", "program": "dft", "energy_above_hull_meV_per_atom": 0, "magnetic_order": "antiferromagnetic"}, "notes_on_the_results": {"notes": ["No shifts with pressure are given, since the cell's shape doesn't follow smoothly.", "The remaining notes are on the crystal's structure and ground state.", "The crystal's relaxation began in space group I4/m with 10 atoms in the primitive cell, and didn't keep that symmetry.", "The lowest calculated mixture of competing phases rests on the fitted energy of W, with which that metal's compounds are usually off by 0.1 eV for each of its atoms, and seldom by over 0.3. Alloys and other metal-rich compounds of W are left out in r²SCAN+U, and one of them might lower the mixture."]}, "run_times": {"this_calculation": ["r²SCAN+U relaxation in a fixed cell, 11 runs (20 atoms, 168 k-points, spin-polarised): from 67 s (3 steps) to 2.8 min (7 steps) on 16 vCPUs (AMD EPYC), summing to 25 min."]}}